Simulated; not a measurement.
{"formula": "V5IrPt4", "space_group": "P4/mmm", "property": "magnetic ground state among collinear orders", "method": {"name": "r²SCAN", "program": "dft", "known_error": "On metals of V to Ni other than oxides and halides in our tests, it told rightly whether a magnet has a net moment or is an antiferromagnet in 82 of 96, made strong magnets' net moments 14% too large on average, and gave moments to 13 of 22 that have no magnetic order. Its competing phases and elements may have used any of our builds. Put on one zero, their energies agreed within 0.13 meV per atom in nine of ten, but about one magnetic run in fifty ended in another state."}, "notes": ["The moments are spins alone, and a site's is that within a sphere whose radius is about 0.4 of its atom's shortest bond.", "A label such as V1 counts that element's sites, in the structure's order.", "The values with spin–orbit coupling rest on a further run, with no atom moved and the spins started along c. All the others leave it out.", "Plain r²SCAN's moments in the antiferromagnetic metals that we tested were about right where the measured ones are large, but 1 to 2 μB too high where those are about 2 μB or less. Plain r²SCAN also gives moments, small or large, to many metals that have no magnetic order."], "caution": "Some of these results are doubtful; see the notes after them.", "structure": {"cell": {"a": 2.712, "c": 19.181}, "sites": [["V", "1a", 0, 0, 0], ["V", "2g", 0, 0, 0.2019], ["V", "2g", 0, 0, 0.4047], ["Ir", "1d", 0.5, 0.5, 0.5], ["Pt", "2h", 0.5, 0.5, 0.1012], ["Pt", "2h", 0.5, 0.5, 0.302]], "relaxed_in": "r²SCAN", "starting_structure": "a calculated one from the Alexandria database"}, "values": {"magnetic_order": "antiferromagnetic", "kind_of_order_is_decided_in_this_method": true, "net_moment_μB_per_formula_unit": 0.0, "site_moments_μB": {"V1": [1.12, -1.12], "V2": [1.05, -1.05], "V3": [0.77, -0.77]}, "with_spin_orbit": {"sizes_of_spin_moments_μB": {"V": {"from": 0.75, "to": 1.09}}}, "without_it_on_the_same_k_points": {"sizes_of_spin_moments_μB": {"V": {"from": 0.78, "to": 1.13}}}, "list_of_orders": [{"order": "the ground state's order (spins opposed in all of the V1–V1 pairs at 2.69 Å, none of the V3–V3 pairs at 3.68 Å, none of the V1–V2 pairs at 3.87 Å and none of the V2–V3 pairs at 3.89 Å)", "energy_meV_per_magnetic_atom": -26}, {"order": "spins opposed in all of the V1–V1 pairs at 2.69 Å, all of the V3–V3 pairs at 3.68 Å, none of the V1–V2 pairs at 3.87 Å and none of the V2–V3 pairs at 3.89 Å", "energy_meV_per_magnetic_atom": -25}, {"order": "spins opposed in all of the V1–V1 pairs at 2.69 Å, none of the V3–V3 pairs at 3.68 Å, none of the V1–V2 pairs at 3.87 Å and all of the V2–V3 pairs at 3.89 Å", "energy_meV_per_magnetic_atom": -23}, {"order": "parallel spins (no moment on V)", "energy_meV_per_magnetic_atom": 0}]}, "ground_state": {"method": "r²SCAN", "program": "dft", "energy_above_hull_meV_per_atom": 41}, "notes_on_the_results": {"notes": ["By their coarse meshes of k-points, the list's energies can be several meV off.", "Spins are opposed in all of the V1–V1 pairs at 2.71 Å and in all of the V2–V2 pairs at 2.71 Å. The spins form alternating (110) layers, 1.9 Å apart.", "This is the lowest state found from 31 collinear starts. The list's distances and energies, per V, are from rougher runs with fewer k-points, on the structure relaxed from parallel spins. With the two compared states relaxed and with the full k-points, this state lies 29 meV per V below the state without moments. The list leaves out further states, from −20 up."]}}